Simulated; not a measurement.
{"title": "On amorphous HfO₂ with 6.7 F per nm², one Hf atom takes 3 NMe₂ in exchange for the surface's halide", "sort": "ligand exchange", "process": "A model of a step in thermal atomic layer etching. Materials and reagents are varied systematically, so this pair needn't be a known or workable etch.", "surface": "amorphous HfO₂ with 6.7 F per nm². The reacting atom is one of the top Hf atoms, chosen for its bonds to F. As prepared it has 5 F and 1 O as neighbours, of which 1 F is terminal. But the starting surface here is a rebuilt form that a search found, 0.21 eV below the prepared one in r²SCAN+rVV10, in which the Hf atom has 5 F and 1 O as neighbours. An O and an F beside that atom have traded sites.", "notation": "Each energy is that of its equation's right side less the left, so it's negative where energy is released. What isn't in square brackets is a gas. NMe₂ is dimethylamide.", "series": [{"series": "On fluorides and fluorinated surfaces, a metal atom takes 3 NMe₂ in exchange for the surface's halide", "what_changes": "the surface", "here": "amorphous HfO₂ with 6.7 F per nm²"}, {"series": "On surfaces of HfO₂ that end in a halide, a metal atom takes 3 NMe₂ in exchange for the surface's halide", "what_changes": "the face or the site", "here": "amorphous HfO₂ with 6.7 F per nm²"}, {"series": "On amorphous HfO₂ with 6.7 F per nm², one Hf atom takes 3 of an anionic ligand in exchange for the surface's halide", "what_changes": "the ligand", "here": "NMe₂"}, {"series": "On amorphous HfO₂ with 6.7 F per nm², one Hf atom takes one NMe₂ after another", "what_changes": "their number", "here": 3}], "method": {"slab": "The slab was cut from a glass that the learned potential PET-MAD-S 1.6 quenched from the melt, and that r²SCAN+rVV10 relaxed to zero stress. Its lower part is held, and carries three split water molecules. That potential placed the water, and annealed the slab, and r²SCAN+rVV10 then chose among several forms. The top's F atoms took the places of the hydroxyls from four split water molecules. For this record DFT relaxed all but the 49 held atoms of the slab's 97 (Hf₂₈H₆O₅₅F₈), in a periodic cell of 11.05 by 10.82 Å at 92° (1.19 nm²) that is 32.5 Å high.", "dft": "Plane-wave PAW DFT in our DFT code, with a cutoff of 570 eV (around which the plane waves fade out), the Γ point alone, Gaussian smearing of 0.02 eV and a dipole correction. Each gas is one molecule in a box, at the same cutoff. Structures were converged on r²SCAN+rVV10's own forces, to 0.03 eV/Å unless a doubt says otherwise, by our optimiser, in which a learned potential only chooses the next point. Each energy is then a single point with a search for lower electronic states, magnetic ones included. The values in HSE06-D3(BJ), rev-vdW-DF2, RPBE and ωB97M-V are such single points on r²SCAN+rVV10's structures, and not those methods' own minima or saddles. RPBE has no dispersion term, so can put a state that dispersion binds, as it does a large adsorbed molecule, far too high.", "search": "Each changed surface was searched with the potential PET-MAD-S 1.6, learned from r²SCAN without spin, with D3(BJ) added, in 432 to 528 relaxations from random starts, short hot dynamics, ligands placed anew and hops of anions. Only forms in which every ligand is whole and bonded to the reacting atom, and no other metal atom has moved by over 1.6 Å, were counted. Those counts include a deeper search, from new starts and with more moves of anions, for the surface with 2 NMe₂ on its Hf atom and 2 F fewer, the surface with 3 NMe₂ on its Hf atom and 3 F fewer and the surface without its Hf atom and 4 F. The vacancy was also searched without the limit on moves, which gained 0.1 eV at most. More starts were then made from these states' forms and their relatives' (with other ligands, or more or fewer, on this slab or a like one), and most were first relaxed and ranked with a second learned potential. Such a start led DFT to the given form of [the starting surface], [the surface with 2 NMe₂ on its Hf atom and 2 F fewer] and [the surface with 3 NMe₂ on its Hf atom and 3 F fewer]. This record's counts and times leave out that ranking, and the starts that weren't kept. Molecules' shapes and spins were searched with the learned potential OrbMol-v2. DFT relaxed the lowest one or few of each, and its own lowest is given. A lower form may exist."}, "known_errors": ["This sort missed our check against the temperatures at which chlorosilanes and TiCl₄ begin to etch fluoride powders, which tests only an order. Over 17 cases, the energy of an atom's whole removal from one flat face in r²SCAN+rVV10 put 28 of 38 like pairs (74%) in the measured order, where the mark was 75% and chance gives 50%. Those cases rest on seven slabs, and no other ligand or sort of surface was tested.", "A search with twice the effort and another seed led DFT to a form of one of the changed surfaces over 0.1 eV lower in 11 of 46 repeated cases (by up to 1.33 eV). Those repeats were made without any deeper search. On halides, slabs with 1.5 to 2.1 times the atoms changed 12 cases' energies by 0.076 eV on average (2.1% of their mean size), and by at most 0.22. VASP, on the same structures and where it found the same total moments, changed 26 cases' energies by 0.035 eV on average (1.3% of their mean size), and by at most 0.18. A finer k-mesh changed 24 cases' energies by 0.007 eV on average (0.2% of their mean size), and by at most 0.08.", "With two or more ligands on the atom, one search alone can miss a far lower form. ", "Molecules and crystals passed our check of the changes between like cases, against measured or tabulated enthalpies, which include the vibrations that these energies lack. r²SCAN+rVV10's mean errors, with their shares of the enthalpies' mean size, were 0.17 eV (5%) for 19 sublimations of halides, 0.10 eV (9%) for 13 gaseous dimers and adducts, 0.31 eV (33%) for 9 gas reactions that each exchange two to four F for Cl (half of it from InF₃ alone) and 0.33 eV (35%) for 4 reactions that form gaseous acetylacetonates. In the first two groups its values mostly lie above the enthalpies. On r²SCAN+rVV10's structures the four shares were 4, 8, 50 and 52% in HSE06-D3(BJ); 11, 10, 39 and 46% in rev-vdW-DF2; 43, 42, 41 and 53% in RPBE; 4, 5, 35 and 24% in ωB97M-V.", "Energies are electronic ones, extrapolated to no smearing, with no zero-point, thermal or entropy terms and no spin–orbit coupling. They hold for this slab and coverage, and the slab's size wasn't varied for this case.", "These are differences between minima. No barrier was calculated, nor any decomposition of the ligands, and each gas is the one written molecule, though some would condense or form larger ones."], "doubts": ["This is one patch of 1.2 nm² of one glass, whose sites differ from each other and from other patches'."], "values": [{"quantity": "energy to take up the last ligand from its acid", "definition": "[the surface with 2 NMe₂ on its Hf atom and 2 F fewer] + HNMe₂ → [the surface with 3 NMe₂ on its Hf atom and 3 F fewer] + HF", "eV": {"r²SCAN+rVV10": 1.48, "HSE06-D3(BJ)": 1.35, "rev-vdW-DF2": 1.38, "RPBE": 1.79, "ωB97M-V": 1.41}, "agreement": "The 4 methods with dispersion agree on the sign, and span 0.13 eV, or 9% of r²SCAN+rVV10's value. RPBE, without dispersion, has the same sign as r²SCAN+rVV10."}, {"quantity": "energy for the atom to leave with its ligands", "definition": "[the surface with 3 NMe₂ on its Hf atom and 3 F fewer] → [the surface without its Hf atom and 4 F] + HfF(NMe₂)₃", "eV": {"r²SCAN+rVV10": 4.93, "HSE06-D3(BJ)": 4.84, "rev-vdW-DF2": 4.03, "RPBE": 1.22, "ωB97M-V": 5.25}, "agreement": "The 4 methods with dispersion agree on the sign, and span 1.22 eV, or 25% of r²SCAN+rVV10's value. RPBE, without dispersion, has the same sign as r²SCAN+rVV10."}, {"quantity": "energy for the atom to leave as its plain halide", "definition": "[the starting surface] → [the surface without its Hf atom and 4 F] + HfF₄", "eV": {"r²SCAN+rVV10": 4.53, "HSE06-D3(BJ)": 4.27, "rev-vdW-DF2": 3.63, "RPBE": 1.97, "ωB97M-V": 4.66}, "agreement": "The 4 methods with dispersion agree on the sign, and span 1.03 eV, or 23% of r²SCAN+rVV10's value. RPBE, without dispersion, has the same sign as r²SCAN+rVV10."}, {"quantity": "energy of the whole removal from this site", "definition": "[the starting surface] + 3 HNMe₂ → [the surface without its Hf atom and 4 F] + HfF(NMe₂)₃ + 3 HF", "eV": {"r²SCAN+rVV10": 7.98, "HSE06-D3(BJ)": 7.54, "rev-vdW-DF2": 6.94, "RPBE": 5.73, "ωB97M-V": 8.09}, "agreement": "The 4 methods with dispersion agree on the sign, and span 1.15 eV, or 14% of r²SCAN+rVV10's value. RPBE, without dispersion, has the same sign as r²SCAN+rVV10."}, {"quantity": "energy to take up the last ligand from another reagent", "definition": "[the surface with 2 NMe₂ on its Hf atom and 2 F fewer] + Ga(NMe₂)₃ → [the surface with 3 NMe₂ on its Hf atom and 3 F fewer] + GaF(NMe₂)₂", "eV": {"r²SCAN+rVV10": 0.74, "HSE06-D3(BJ)": 0.67, "rev-vdW-DF2": 0.69, "RPBE": 0.88, "ωB97M-V": 0.71}, "agreement": "The 4 methods with dispersion agree on the sign, and span 0.07 eV, or 9% of r²SCAN+rVV10's value. RPBE, without dispersion, has the same sign as r²SCAN+rVV10."}, {"quantity": "energy of the whole removal from this site by that reagent", "definition": "[the starting surface] + 3 Ga(NMe₂)₃ → [the surface without its Hf atom and 4 F] + HfF(NMe₂)₃ + 3 GaF(NMe₂)₂", "eV": {"r²SCAN+rVV10": 5.77, "HSE06-D3(BJ)": 5.49, "rev-vdW-DF2": 4.86, "RPBE": 2.99, "ωB97M-V": 6.0}, "agreement": "The 4 methods with dispersion agree on the sign, and span 1.14 eV, or 20% of r²SCAN+rVV10's value. RPBE, without dispersion, has the same sign as r²SCAN+rVV10."}], "notes": ["Around the vacancy, 1 of the surface's own O has changed site. That state's energy includes this, on which the methods can differ much."], "states": {"about": "All of these are r²SCAN+rVV10's, unless a key names another method. An atom's number is its place in the cell, and a bonded neighbour is any atom within about 1.3 times the sum of the covalent radii. A slab's gap and edges are those of the whole thin slab at its k-points, surface states and underside included, so they aren't the material's own. Where a molecule has no bound empty level, its LUMO is a state of its box. The dipole is the whole cell's, and is positive where its positive end is on top. Numbers differ from state to state. Positions are those of the reacting atom, its ligands and their bonded neighbours, or of the atoms around a vacancy, with the vacuum along +z.", "each": [{"state": "the starting surface", "formula": "Hf₂₈H₆O₅₅F₈", "other_starts_relaxed_by_dft_lie_higher_by_eV": [0.21], "bonded_neighbours_Å": {"Hf55": "F97 1.88, F72 2.07, F94 2.12, F96 2.16, F95 2.20, O81 1.94"}, "bonds_that_tie_it_to_the_surface_Å": {"Hf55": [1.94, 2.07, 2.12, 2.16, 2.2]}, "bader_charges_e": {"Hf55": 2.83}, "gap_eV": {"r²SCAN+rVV10": 4.42, "HSE06-D3(BJ)": 5.53}, "band_edges_from_the_vacuum_eV": {"r²SCAN+rVV10": {"highest_filled": -7.47, "lowest_empty": -3.05}, "HSE06-D3(BJ)": {"highest_filled": -8.19, "lowest_empty": -2.66}}, "dipole_e_Å": -0.63, "positions_Å": "Hf55 4.42 5.08 17.03; F72 5.22 3.18 17.17; O81 6.02 6.02 16.47; F94 3.00 6.65 17.15; F95 2.74 3.65 16.98; F96 3.51 5.46 15.11; F97 4.49 5.29 18.90"}, {"state": "the surface with 2 NMe₂ on its Hf atom and 2 F fewer", "formula": "Hf₂₈C₄H₁₈N₂O₅₅F₆", "other_starts_relaxed_by_dft_lie_higher_by_eV": [0.22, 0.23, 0.23, 0.33], "bonded_neighbours_Å": {"Hf55": "F95 1.91, F93 2.18, F94 2.21, O80 1.96, N105 2.25, N96 2.29"}, "bonds_that_tie_it_to_the_surface_Å": {"Hf55": [1.96, 2.18, 2.21]}, "ligands'_bonds_to_metal_atoms_Å": ["NMe₂: N96–Hf55 2.29, N96–Hf83 2.21", "NMe₂: N105–Hf55 2.25, N105–Hf73 2.26"], "rise_from_its_starting_place_Å": 0.05, "bader_charges_e": {"Hf55": 2.71, "N96": -1.28, "N105": -1.3, "sum over the ligands": -1.14}, "gap_eV": {"r²SCAN+rVV10": 4.26, "HSE06-D3(BJ)": 5.33}, "dipole_e_Å": -0.05}, {"state": "the surface with 3 NMe₂ on its Hf atom and 3 F fewer", "formula": "Hf₂₈C₆H₂₄N₃O₅₅F₅", "other_starts_relaxed_by_dft_lie_higher_by_eV": [0.11, 0.11, 0.11, 0.3], "bonded_neighbours_Å": {"Hf55": "O80 1.96, N113 2.04, N104 2.27, N95 2.32, F94 2.23, F93 2.26"}, "bonds_that_tie_it_to_the_surface_Å": {"Hf55": [1.96, 2.23, 2.26]}, "ligands'_bonds_to_metal_atoms_Å": ["NMe₂: N95–Hf55 2.32, N95–Hf83 2.21", "NMe₂: N104–Hf55 2.27, N104–Hf73 2.26", "NMe₂: N113–Hf55 2.04"], "rise_from_its_starting_place_Å": 0.2, "bader_charges_e": {"Hf55": 2.61, "N95": -1.28, "N104": -1.29, "N113": -1.23, "sum over the ligands": -1.74}, "gap_eV": {"r²SCAN+rVV10": 3.44, "HSE06-D3(BJ)": 4.43}, "band_edges_from_the_vacuum_eV": {"r²SCAN+rVV10": {"highest_filled": -5.07, "lowest_empty": -1.64}, "HSE06-D3(BJ)": {"highest_filled": -5.68, "lowest_empty": -1.25}}, "dipole_e_Å": 0.32, "positions_Å": "Hf55 4.43 5.13 17.23; Hf73 4.80 1.53 15.94; O80 6.00 6.04 16.50; Hf83 1.92 6.92 15.38; F93 3.55 5.53 15.19; F94 2.72 3.72 17.01; N95 2.75 6.72 17.42; C96 3.42 7.99 17.77; C97 1.65 6.50 18.37; H98 4.21 8.24 17.05; H99 3.90 7.92 18.75; H100 2.71 8.82 17.80; H101 0.85 7.24 18.22; H102 2.00 6.61 19.40; H103 1.22 5.51 18.23; N104 5.22 3.03 17.57; C105 4.61 2.30 18.71; C106 6.66 3.18 17.88; H107 3.53 2.23 18.61; H108 4.85 2.79 19.66; H109 5.02 1.27 18.78; H110 7.19 3.61 17.03; H111 6.79 3.84 18.75; H112 7.13 2.22 18.11; N113 4.88 5.55 19.17; C114 6.00 6.32 19.66; C115 4.01 5.19 20.28; H116 6.66 6.61 18.84; H117 5.68 7.24 20.17; H118 6.59 5.74 20.39; H119 3.15 4.60 19.94; H120 4.55 4.59 21.03; H121 3.62 6.07 20.80"}, {"state": "HNMe₂", "formula": "C₂H₇N", "bonded_neighbours_Å": {"H1": "N2 1.01"}, "bader_charges_e": {"H1": 0.34, "N2": -1.03}}, {"state": "HF", "formula": "HF", "bonded_neighbours_Å": {"H1": "F2 0.92"}, "bader_charges_e": {"H1": 0.72, "F2": -0.72}}, {"state": "the surface without its Hf atom and 4 F", "formula": "Hf₂₇H₆O₅₅F₄", "other_starts_relaxed_by_dft_lie_higher_by_eV": [0.21, 0.35, 0.42], "bonded_neighbours_Å": {"F92": "Hf82 1.91", "Hf82": "F92 1.91, O81 1.96, O67 1.99, O76 2.11, O54 2.18", "Hf77": "O23 2.00, O51 2.01, O73 2.07, O76 2.15, O53 2.24, O64 2.26", "Hf72": "O23 1.98, O57 1.99, O51 2.07, O65 2.08, F80 2.23, F75 2.34", "Hf70": "F69 1.89, O55 2.01, O78 2.05, O60 2.07, O66 2.11", "Hf24": "O44 2.00, O64 2.01, O25 2.02, O51 2.08, O10 2.11, O79 2.23", "O79": "Hf48 1.99, Hf38 2.20, Hf24 2.23", "Hf38": "O34 1.99, O29 2.05, O10 2.09, O55 2.13, O79 2.20, O83 2.29, O44 2.34"}, "gap_eV": {"r²SCAN+rVV10": 4.35, "HSE06-D3(BJ)": 5.45}, "dipole_e_Å": -0.44, "positions_Å": "Hf24 4.00 3.95 12.77; Hf38 6.21 5.76 11.69; Hf70 7.59 6.55 15.21; Hf72 4.60 1.57 15.97; Hf77 2.01 3.12 15.26; O79 4.14 6.14 12.36; Hf82 1.89 7.03 15.51; F92 3.17 6.84 16.91"}, {"state": "HfF(NMe₂)₃", "formula": "HfC₆H₁₈N₃F", "bonded_neighbours_Å": {"Hf1": "F2 1.93, N3 2.02, N21 2.02, N12 2.02"}, "bader_charges_e": {"Hf1": 2.47, "F2": -0.75, "N3": -1.27, "N12": -1.27, "N21": -1.27}, "homo_lumo_gap_eV": {"r²SCAN+rVV10": 4.82, "HSE06-D3(BJ)": 5.19}, "positions_Å": "Hf1 9.90 9.03 9.79; F2 10.90 7.63 8.92; N3 8.02 8.43 10.21; C4 7.94 7.15 10.89; C5 6.72 8.98 9.92; H6 7.41 6.40 10.29; H7 7.43 7.22 11.86; H8 8.95 6.75 11.08; H9 6.13 9.15 10.84; H10 6.13 8.31 9.28; H11 6.82 9.94 9.41; N12 10.77 9.58 11.52; C13 12.20 9.84 11.42; C14 10.29 9.68 12.88; H15 12.54 9.74 10.38; H16 12.79 9.15 12.03; H17 12.44 10.87 11.74; H18 9.22 9.46 12.92; H19 10.81 8.98 13.55; H20 10.44 10.69 13.29; N21 9.77 10.67 8.62; C22 10.09 12.06 8.83; C23 9.35 10.40 7.26; H24 9.22 12.71 8.65; H25 10.90 12.40 8.16; H26 10.42 12.22 9.86; H27 10.12 10.66 6.53; H28 8.43 10.95 7.00; H29 9.13 9.33 7.12"}, {"state": "HfF₄", "formula": "HfF₄", "bonded_neighbours_Å": {"Hf1": "F5 1.89, F2 1.89, F4 1.89, F3 1.89"}, "bader_charges_e": {"Hf1": 2.78, "F5": -0.69}}, {"state": "Ga(NMe₂)₃", "formula": "GaC₆H₁₈N₃", "bonded_neighbours_Å": {"Ga1": "N11 1.81, N20 1.81, N2 1.81"}, "bader_charges_e": {"Ga1": 1.65, "N20": -1.27}}, {"state": "GaF(NMe₂)₂", "formula": "GaC₄H₁₂N₂F", "bonded_neighbours_Å": {"Ga1": "F2 1.76, N3 1.79, N12 1.79"}, "bader_charges_e": {"Ga1": 1.75, "F2": -0.75, "N12": -1.28}}]}, "run_times": ["r²SCAN+rVV10 relaxation in our DFT code, with the learned potential PET-MAD choosing the steps, 22 runs (92 to 121 atoms): 44 to 279 s each on 16 vCPUs (AMD EPYC, AMD EPYC 9755, Intel Xeon).", "r²SCAN+rVV10 single point in our DFT code, with a search for lower electronic states, 22 runs (92 to 121 atoms): 86 to 428 s each on 16 vCPUs (AMD EPYC, AMD EPYC 9755, Intel Xeon).", "search for low forms with the learned potential PET-MAD and D3(BJ), 8 runs (92 to 121 atoms): 970 to 3,118 s each on 16 vCPUs (AMD EPYC, Intel Xeon).", "search for low forms with the learned potential PET-MAD and D3(BJ), 2 runs (92 to 97 atoms): 1,340 to 1,864 s each on 32 vCPUs (AMD EPYC, Intel Xeon).", "rev-vdW-DF2 single point in our DFT code, with a search for lower electronic states, 5 runs (92 to 121 atoms): 72 to 154 s each on 16 vCPUs (AMD EPYC, AMD EPYC 9755, Intel Xeon 6975P-C).", "RPBE single point in our DFT code, with a search for lower electronic states, 5 runs (92 to 121 atoms): 41 to 116 s each on 16 vCPUs (AMD EPYC, AMD EPYC 9755, Intel Xeon 6975P-C).", "HSE06-D3(BJ) single point in our DFT code, with a search for lower electronic states, 3 runs (97 to 121 atoms): 20 to 26 s each on one H100.", "ωB97M-V single point in our DFT code, with a search for lower electronic states, 3 runs (97 to 121 atoms): 52 to 81 s each on one H100.", "search for a molecule's low forms with the learned potential OrbMol-v2, 6 runs (2 to 29 atoms): 16 to 224 s each on 8 vCPUs (AMD EPYC, Intel Xeon).", "r²SCAN+rVV10 relaxation of a molecule in our DFT code, with the learned potential OrbMol-v2 choosing the steps, 6 runs (2 to 29 atoms): 12 to 104 s each on 16 vCPUs (AMD EPYC).", "r²SCAN+rVV10 single point of a molecule in our DFT code, with a search for lower electronic states, 3 runs (2 to 10 atoms): 32 to 57 s each on 8 vCPUs (AMD EPYC).", "rev-vdW-DF2 single point of a molecule in our DFT code, with a search for lower electronic states, 3 runs (2 to 10 atoms): 18 to 26 s each on 8 vCPUs (AMD EPYC).", "RPBE single point of a molecule in our DFT code, with a search for lower electronic states, 3 runs (2 to 10 atoms): 9 to 13 s each on 8 vCPUs (AMD EPYC).", "HSE06-D3(BJ) single point of a molecule in our DFT code, with a search for lower electronic states, 2 runs (2 to 10 atoms): 19 to 29 s each on 8 vCPUs (AMD EPYC).", "ωB97M-V single point of a molecule in our DFT code, with a search for lower electronic states, 2 runs (2 to 10 atoms): 66 to 83 s each on 8 vCPUs (AMD EPYC).", "HSE06-D3(BJ) single point in our DFT code, with a search for lower electronic states (92 atoms): 20 s on one H200.", "ωB97M-V single point in our DFT code, with a search for lower electronic states (92 atoms): 46 s on one H200.", "r²SCAN+rVV10 single point of a molecule in our DFT code, with a search for lower electronic states, 3 runs (20 to 29 atoms): 36 to 203 s each on 16 vCPUs (AMD EPYC, Intel Xeon).", "rev-vdW-DF2 single point of a molecule in our DFT code, with a search for lower electronic states, 3 runs (20 to 29 atoms): 24 to 49 s each on 16 vCPUs (AMD EPYC).", "RPBE single point of a molecule in our DFT code, with a search for lower electronic states, 3 runs (20 to 29 atoms): 15 to 23 s each on 16 vCPUs (AMD EPYC).", "HSE06-D3(BJ) single point of a molecule in our DFT code, with a search for lower electronic states, 4 runs (5 to 29 atoms): 11 to 19 s each on one H200.", "ωB97M-V single point of a molecule in our DFT code, with a search for lower electronic states, 3 runs (20 to 29 atoms): 17 to 29 s each on one H200.", "ωB97M-V single point of a molecule in our DFT code, with a search for lower electronic states (5 atoms): 17 s on one H100.", "HSE06-D3(BJ) single point in our DFT code, with a search for lower electronic states (92 atoms): 822 s on 16 vCPUs (AMD EPYC 9755).", "ωB97M-V single point in our DFT code, with a search for lower electronic states (92 atoms): 2,588 s on 16 vCPUs (AMD EPYC)."]}